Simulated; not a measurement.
{"material": "P-3m1 PtSe₂(0001) on Cmcm InPO₄(010)", "family": "metals on semiconductors and insulators", "design": {"substrate": "InPO4", "film": "PtSe2", "fit": 1}, "method": "One abrupt interface between two stoichiometric slabs in vacuum, at 0 K, with the film strained to the substrate. Indices are on the axes of each space group's standard setting. Each crystal was relaxed beforehand in r²SCAN+rVV10 in VASP. The learned potential PET-MAD ranked its faces and endings, and with D3 chose the arrangement, and but for magnetic metals and some other magnets set the film's thinning and inner displacements and each slab's far face, which DFT holds as they are. r²SCAN+rVV10 in our DFT code (PAW, 480 eV, dipole correction) relaxed up to 6 Å on each side of the interface, and the same atoms of each slab alone, for up to three pairs of endings. The values are those of the pair with the highest work of separation less the cost of its two cuts, which is the potential's less what the bare slabs gain in DFT. Band edges are those of the unstrained bulk crystals in HSE06, plus any spin–orbit shift from r²SCAN in VASP, lined up by the atoms' potentials in each slab's middle, and followed to the interface along any field there.", "check_against_measurements": {"summary": "The barriers were compared with published measurements on 249 pairs, whatever face was measured and with a pair's two barriers related by its measured gap, and were 0.45 eV off for electrons and 0.53 for holes (root mean square), with the largest misses on wide gaps. Their differences between two substrates under one metal beat predicting none, though for electrons only narrowly without the gaps of over 5 eV, but those between two metals on one substrate didn't: they were 0.44 eV off against 0.38, though 70% of those measured at 0.2 eV or more had the right sign. The works were compared with those of 62 pairs, mostly from liquid drops on ceramics or glass and then raised by 28% (the median by which the solid metals' calculated surface energies exceed their liquids' measured surface tensions), and were 0.76 J/m² too high on average, most of all on nitrides, SiC and diamond, and their differences were worse than predicting none (1.04 against 0.54 J/m²). The dipole is unchecked. Where two metals' barriers were calculated to differ by 0.65 eV or more, the measured difference was typically a third of that, so a ranking of metals is the calculation's, and may not hold in real contacts. The 25 electron barriers that were calculated at 0.6 eV or less, with 1.5 eV or more for holes, were 0.5 eV too low on average. About a fifth of the library was added after this comparison: most of its magnets, ordered alloys and semimetals, every crystal of over 24 atoms, and those with Pr, Nd or a noble gas. Eleven electron barriers with those metals, seven of them Cr's, were then 0.77 eV off, or 0.43 without Cr on BN, which was 2.2 eV too low. Three more were stopped unfinished.", "properties": {"electron barrier": {"bar": "missed, with an error in a change of substrate of 0.63 eV, against a bar of 0.40 and 1.31 for predicting no change", "least_change_taken_as_resolved": "0.65 eV"}, "hole barrier": {"bar": "missed, with an error in a change of substrate of 0.80 eV, against a bar of 0.40 and 1.71 for predicting no change", "least_change_taken_as_resolved": "0.8 eV"}}, "failed": {"a barrier's change between two metals on one substrate": "an error of 0.44 eV, against a bar of 0.40 and 0.38 for predicting no change", "work of separation": "an error in a change of 1.04 J/m², against a bar of 0.45 and 0.54 for predicting no change"}}, "known_limit": "Against measurements of liquid metals on crystals with a gap, this method's works of separation did worse than predicting no change. They are those of ideal, clean faces, and can be many times the measured ones, above all on diamond, SiC and nitrides.", "warnings": ["Nothing tests how far the two crystals would react in time, or whether this interface could be grown. Other faces, endings or oxygen contents can give very different values."], "caution": "Some of these results are doubtful; see the notes after them.", "substrate": {"formula": "InPO4", "space_group": "Cmcm", "lattice_lengths_A": [5.329, 7.944, 6.783], "face": "(010)", "cells_in_the_ending": 1, "outer_planes_before_relaxing": "O₂, P at 0.8 Å, In₂O₂ at 1.8 Å, O₂ at 2.2 Å", "on_the_relaxed_bare_face": "each element's outermost atom lies at a depth of 0.0 Å for O, 1.0 Å for P and 2.1 Å for In", "hse06_gap_eV": 4.53, "r2scan_rvv10_gap_without_spin_orbit_coupling_eV": 3.34, "spin_orbit_coupling_included": true, "bare_ionisation_energy_eV": 10.1, "bare_electron_affinity_eV": 5.57}, "film": {"formula": "PtSe2", "space_group": "P-3m1", "lattice_lengths_A": [3.73, 3.73, 5.346], "face": "(0001)", "cells_in_the_ending": 1, "outer_planes_before_relaxing": "Se, Pt at 1.3 Å, Se at 2.6 Å", "on_the_relaxed_bare_face": "each element's outermost atom lies at a depth of 0.0 Å for Se and 1.3 Å for Pt", "note": "The lattice lengths are the unstrained crystal's, and the bare levels the strained film's.", "bare_work_function_eV": 4.95}, "fit": "6 cells of PtSe₂(0001) on 2 of InPO₄(010), with [1-100] along [001], in 72.3 Å² and 174 atoms; the film is strained by +5.0% and −4.8% in the plane and +0.5% along its normal", "values": {"electron_barrier_eV": 0.53, "hole_barrier_eV": 4.0, "work_of_separation_J_per_m2": 0.3, "shortest_distance_across_A": 2.87, "interface_dipole_eV": -1.15}, "standard_errors": {"electron_barrier_eV": 0.08, "hole_barrier_eV": 0.08, "interface_dipole_eV": 0.08}, "definitions": {"electron_barrier_eV": "The substrate's conduction edge less the Fermi level.", "hole_barrier_eV": "The Fermi level less the substrate's valence edge.", "work_of_separation_J_per_m2": "The energy to part the interface into two relaxed slabs, with the film still strained.", "shortest_distance_across_A": "The shortest distance between an atom of the substrate and one of the film.", "interface_dipole_eV": "How far joining raises the film's levels against the substrate's, from where a common vacuum level puts them.", "standard_errors": "Rough allowances for tied endings, a field in a slab, charge in r²SCAN's bands or a semimetal's gap on the k-mesh. They aren't statistical, and leave out the method's own error."}, "search": ["the learned potential PET-MAD, with D3's dispersion, relaxed 32 placings, and has a work of separation of 0.38 J/m² for this one", "InPO₄ ends, before relaxing and in one cell of its face, in O₂, P at 0.8 Å, In₂O₂ at 1.8 Å, O₂ at 2.2 Å", "PtSe₂ ends, before relaxing and in one cell of its face, in Se, Pt at 1.3 Å, Se at 2.6 Å"], "other_endings": [], "bonding": "shortest distance across 2.87 Å (Se–O, the film's atom first); contacts within 1.17 times their covalent radii and 0.7 Å of both atoms' shortest: none", "structure": {"cell_A": [[0.0, 6.783, 0.0], [-10.658, 0.0, 0.0], [0.0, 0.0, 48.0]], "symbols": "O O P O O In In O O P O O O O P O O In In O O P O O O O P O O In In O O P O O O O P O O In In O O P O O O O P O O In In O O P O O O O P O O In In O O P O O O O P O O In In O O P O O O O P O O In In O O P O O O O P O O In In O O P O O O O P O O In In O O P O O Se Pt Se Se Pt Se Se Pt Se Se Pt Se Se Pt Se Se Pt Se Se Pt Se Se Pt Se Se Pt Se Se Pt Se Se Pt Se Se Pt Se Se Pt Se Se Pt Se Se Pt Se Se Pt Se Se Pt Se Se Pt Se", "substrate_atoms": 120, "positions_from_the_learned_potential_A": [[-1.93, 3.79, 6.58], [-1.94, 6.38, 6.57], [-2.44, 5.09, 7.21], [-4.02, 5.08, 7.46], [-1.63, 5.09, 8.58], [-5.6, 3.43, 8.12], [-5.6, 6.75, 8.12], [-1.52, 1.7, 8.32], [-4.13, 1.69, 8.27], [-2.83, 1.69, 9.2], [-2.78, 2.97, 10.0], [-2.78, 0.42, 10.0], [-5.29, 3.78, 10.16], [-5.29, 6.4, 10.16], [-5.32, 5.09, 10.92], [-1.27, 5.09, 11.82], [-4.06, 5.09, 11.82], [-2.66, 3.39, 12.06], [-2.66, 0.0, 12.06], [-4.06, 1.7, 12.29], [-1.27, 1.7, 12.29], [-5.33, 1.7, 13.2], [-5.33, 2.99, 13.99], [-5.33, 0.41, 13.99], [-2.66, 3.8, 14.1], [-2.66, 6.38, 14.1], [-2.66, 5.09, 14.89], [-3.94, 5.09, 15.8], [-1.39, 5.09, 15.8], [-5.33, 3.39, 16.03], [-5.33, 0.0, 16.03], [-1.39, 1.7, 16.27], [-3.94, 1.7, 16.27], [-2.66, 1.7, 17.17], [-2.66, 2.99, 17.96], [-2.66, 0.41, 17.96], [-5.33, 3.8, 18.07], [-5.33, 6.38, 18.07], [-5.33, 5.09, 18.86], [-1.27, 5.09, 19.77], [-4.06, 5.09, 19.77], [-2.66, 3.39, 20.0], [-2.66, 0.0, 20.0], [-4.06, 1.7, 20.24], [-1.27, 1.7, 20.24], [-5.33, 1.64, 21.12], [-5.32, 2.84, 22.05], [-5.32, 0.26, 21.74], [-2.68, 3.78, 22.06], [-2.73, 6.34, 22.17], [-2.65, 5.01, 22.91], [-3.91, 4.94, 23.9], [-1.3, 5.05, 23.75], [-5.6, 3.21, 24.08], [-5.1, 6.69, 23.73], [-1.4, 2.14, 23.94], [-3.95, 1.6, 24.44], [-2.46, 1.79, 25.08], [-2.56, 2.87, 26.09], [-1.91, 0.38, 25.45], [-7.26, 3.79, 6.58], [-7.26, 6.38, 6.57], [-7.77, 5.09, 7.21], [-9.35, 5.08, 7.46], [-6.96, 5.09, 8.58], [-0.27, 3.43, 8.12], [-0.28, 6.75, 8.12], [-6.84, 1.7, 8.32], [-9.46, 1.69, 8.27], [-8.16, 1.69, 9.2], [-8.11, 2.97, 10.0], [-8.11, 0.42, 10.0], [-10.62, 3.78, 10.16], [-10.62, 6.4, 10.16], [-10.65, 5.09, 10.92], [-6.6, 5.09, 11.82], [-9.39, 5.09, 11.82], [-7.99, 3.39, 12.06], [-7.99, 0.0, 12.06], [-9.39, 1.7, 12.29], [-6.6, 1.7, 12.29], [0.0, 1.7, 13.2], [0.0, 2.99, 13.99], [0.0, 0.41, 13.99], [-7.99, 3.8, 14.1], [-7.99, 6.38, 14.1], [-7.99, 5.09, 14.89], [-9.27, 5.09, 15.8], [-6.72, 5.09, 15.8], [0.0, 3.39, 16.03], [0.0, 0.0, 16.03], [-6.72, 1.7, 16.27], [-9.27, 1.7, 16.27], [-7.99, 1.7, 17.17], [-7.99, 2.99, 17.96], [-7.99, 0.41, 17.96], [0.0, 3.8, 18.07], [0.0, 6.38, 18.07], [0.0, 5.09, 18.86], [-6.6, 5.09, 19.77], [-9.39, 5.09, 19.77], [-7.99, 3.39, 20.0], [-7.99, 0.0, 20.0], [-9.39, 1.7, 20.24], [-6.6, 1.7, 20.24], [-10.66, 1.75, 21.12], [-10.64, 3.13, 21.74], [-10.64, 0.54, 22.03], [-8.05, 3.83, 22.17], [-8.0, 6.4, 22.06], [-7.97, 5.16, 22.91], [-9.24, 5.24, 23.9], [-6.63, 5.13, 23.76], [-10.44, 3.49, 23.73], [-0.26, 0.18, 24.06], [-6.72, 1.24, 23.97], [-9.28, 1.79, 24.4], [-7.82, 1.59, 25.08], [-7.27, 2.99, 25.47], [-7.96, 0.51, 26.08], [-2.8, 4.31, 41.43], [-1.02, 3.11, 40.11], [-1.02, 5.31, 38.82], [-2.8, 3.98, 36.13], [-1.03, 2.8, 34.82], [-1.03, 5.01, 33.52], [-2.78, 3.63, 30.94], [-1.03, 2.45, 29.6], [-1.04, 4.64, 28.29], [-6.35, 4.31, 41.43], [-4.58, 3.11, 40.11], [-4.58, 5.31, 38.82], [-6.36, 3.98, 36.13], [-4.58, 2.8, 34.82], [-4.58, 5.01, 33.52], [-6.38, 3.66, 30.86], [-4.57, 2.44, 29.63], [-4.57, 4.63, 28.3], [-4.58, 0.91, 41.43], [-2.8, 6.5, 40.11], [-2.8, 1.92, 38.82], [-4.58, 0.59, 36.13], [-2.8, 6.19, 34.82], [-2.8, 1.62, 33.52], [-4.59, 0.25, 30.89], [-2.8, 5.83, 29.63], [-2.82, 1.22, 28.35], [-9.91, 4.31, 41.43], [-8.13, 3.11, 40.11], [-8.13, 5.31, 38.82], [-9.91, 3.98, 36.13], [-8.13, 2.8, 34.82], [-8.13, 5.01, 33.52], [-9.89, 3.66, 30.84], [-8.13, 2.47, 29.54], [-8.13, 4.67, 28.24], [-8.13, 0.91, 41.43], [-6.35, 6.5, 40.11], [-6.35, 1.92, 38.82], [-8.13, 0.59, 36.13], [-6.36, 6.19, 34.82], [-6.36, 1.62, 33.52], [-8.13, 0.28, 30.84], [-6.35, 5.85, 29.57], [-6.3, 1.28, 28.29], [-1.02, 0.91, 41.43], [-9.91, 6.5, 40.11], [-9.91, 1.92, 38.82], [-1.03, 0.59, 36.13], [-9.91, 6.19, 34.82], [-9.91, 1.62, 33.52], [-1.02, 0.26, 30.88], [-9.91, 5.85, 29.56], [-9.94, 1.28, 28.26]], "relaxed_positions_A": [[-1.93, 3.79, 6.58], [-1.94, 6.38, 6.57], [-2.44, 5.09, 7.21], [-4.02, 5.08, 7.46], [-1.63, 5.09, 8.58], [-5.6, 3.43, 8.12], [-5.6, 6.75, 8.12], [-1.52, 1.7, 8.32], [-4.13, 1.69, 8.27], [-2.83, 1.69, 9.2], [-2.78, 2.97, 10.0], [-2.78, 0.42, 10.0], [-5.29, 3.78, 10.16], [-5.29, 6.4, 10.16], [-5.32, 5.09, 10.92], [-1.27, 5.09, 11.82], [-4.06, 5.09, 11.82], [-2.66, 3.39, 12.06], [-2.66, 0.0, 12.06], [-4.06, 1.7, 12.29], [-1.27, 1.7, 12.29], [-5.33, 1.7, 13.2], [-5.33, 2.99, 13.99], [-5.33, 0.41, 13.99], [-2.66, 3.8, 14.1], [-2.66, 6.38, 14.1], [-2.66, 5.09, 14.89], [-3.94, 5.09, 15.8], [-1.39, 5.09, 15.8], [-5.33, 3.39, 16.03], [-5.33, 0.0, 16.03], [-1.39, 1.7, 16.27], [-3.94, 1.7, 16.27], [-2.66, 1.7, 17.17], [-2.66, 2.99, 17.96], [-2.66, 0.41, 17.96], [-5.33, 3.8, 18.07], [-5.33, 6.38, 18.07], [-5.33, 5.09, 18.86], [-1.27, 5.09, 19.77], [-4.06, 5.09, 19.77], [-2.66, 3.39, 20.0], [-2.66, 0.0, 20.0], [-4.06, 1.7, 20.24], [-1.27, 1.7, 20.24], [-5.33, 1.65, 21.14], [-5.32, 2.86, 22.04], [-5.31, 0.27, 21.77], [-2.68, 3.79, 22.03], [-2.72, 6.35, 22.12], [-2.66, 5.03, 22.88], [-3.92, 4.96, 23.86], [-1.33, 5.07, 23.73], [-5.58, 3.2, 24.1], [-5.16, 6.68, 23.78], [-1.44, 2.12, 23.88], [-3.98, 1.6, 24.43], [-2.48, 1.8, 25.05], [-2.55, 2.92, 26.01], [-1.94, 0.4, 25.43], [-7.26, 3.79, 6.58], [-7.26, 6.38, 6.57], [-7.77, 5.09, 7.21], [-9.35, 5.08, 7.46], [-6.96, 5.09, 8.58], [-0.27, 3.43, 8.12], [-0.28, 6.75, 8.12], [-6.84, 1.7, 8.32], [-9.46, 1.69, 8.27], [-8.16, 1.69, 9.2], [-8.11, 2.97, 10.0], [-8.11, 0.42, 10.0], [-10.62, 3.78, 10.16], [-10.62, 6.4, 10.16], [-10.65, 5.09, 10.92], [-6.6, 5.09, 11.82], [-9.39, 5.09, 11.82], [-7.99, 3.39, 12.06], [-7.99, 0.0, 12.06], [-9.39, 1.7, 12.29], [-6.6, 1.7, 12.29], [0.0, 1.7, 13.2], [0.0, 2.99, 13.99], [0.0, 0.41, 13.99], [-7.99, 3.8, 14.1], [-7.99, 6.38, 14.1], [-7.99, 5.09, 14.89], [-9.27, 5.09, 15.8], [-6.72, 5.09, 15.8], [0.0, 3.39, 16.03], [0.0, 0.0, 16.03], [-6.72, 1.7, 16.27], [-9.27, 1.7, 16.27], [-7.99, 1.7, 17.17], [-7.99, 2.99, 17.96], [-7.99, 0.41, 17.96], [0.0, 3.8, 18.07], [0.0, 6.38, 18.07], [0.0, 5.09, 18.86], [-6.6, 5.09, 19.77], [-9.39, 5.09, 19.77], [-7.99, 3.39, 20.0], [-7.99, 0.0, 20.0], [-9.39, 1.7, 20.24], [-6.6, 1.7, 20.24], [-10.66, 1.74, 21.14], [-10.63, 3.12, 21.77], [-10.65, 0.52, 22.03], [-8.04, 3.82, 22.12], [-8.01, 6.38, 22.04], [-7.99, 5.14, 22.89], [-9.25, 5.21, 23.85], [-6.66, 5.1, 23.74], [-10.5, 3.49, 23.78], [-0.24, 0.18, 24.08], [-6.76, 1.26, 23.92], [-9.31, 1.79, 24.39], [-7.84, 1.58, 25.06], [-7.3, 2.98, 25.46], [-7.97, 0.46, 26.02], [-2.8, 4.3, 41.4], [-1.02, 3.1, 40.09], [-1.02, 5.3, 38.8], [-2.8, 3.97, 36.11], [-1.03, 2.79, 34.8], [-1.03, 5.0, 33.49], [-2.79, 3.64, 30.89], [-1.03, 2.45, 29.55], [-1.03, 4.65, 28.23], [-6.35, 4.3, 41.4], [-4.58, 3.1, 40.09], [-4.58, 5.3, 38.8], [-6.36, 3.97, 36.11], [-4.58, 2.79, 34.8], [-4.58, 5.0, 33.49], [-6.39, 3.66, 30.82], [-4.58, 2.45, 29.6], [-4.57, 4.64, 28.24], [-4.58, 0.9, 41.4], [-2.8, 6.5, 40.09], [-2.8, 1.91, 38.8], [-4.58, 0.58, 36.11], [-2.8, 6.18, 34.8], [-2.8, 1.61, 33.49], [-4.59, 0.24, 30.86], [-2.8, 5.83, 29.58], [-2.83, 1.23, 28.32], [-9.91, 4.3, 41.4], [-8.13, 3.1, 40.09], [-8.13, 5.3, 38.8], [-9.91, 3.97, 36.11], [-8.13, 2.79, 34.8], [-8.13, 5.0, 33.49], [-9.89, 3.66, 30.79], [-8.13, 2.47, 29.49], [-8.14, 4.68, 28.19], [-8.13, 0.9, 41.4], [-6.35, 6.5, 40.09], [-6.35, 1.91, 38.8], [-8.13, 0.58, 36.11], [-6.36, 6.18, 34.8], [-6.36, 1.61, 33.49], [-8.13, 0.28, 30.8], [-6.36, 5.85, 29.52], [-6.3, 1.28, 28.24], [-1.02, 0.9, 41.4], [-9.91, 6.5, 40.09], [-9.91, 1.91, 38.8], [-1.03, 0.58, 36.11], [-9.91, 6.18, 34.8], [-9.91, 1.61, 33.49], [-1.02, 0.25, 30.84], [-9.91, 5.85, 29.51], [-9.95, 1.29, 28.2]], "largest_force_eV_per_A": 0.019}, "notes_on_the_results": {"warnings": ["The slab of InPO₄ carries a field, by which its levels are put 0.31 eV lower at the interface than in its middle. The values are less sure for that.", "PtSe₂ has few states at its Fermi level, which its faces, strain or doping can therefore move, and it's calculated without spin–orbit coupling. On this k-mesh its slab shows a gap of 0.16 eV, within which that level is unsure, and the standard errors allow half of it.", "The calculated cell of PtSe₂ differs in shape from its measured one by over 5%, so the fit and the strains may not be the real crystal's."]}, "run_times": ["structure search with the learned potential PET-MAD and D3 (174 atoms): 545 s on 16 vCPUs (AMD EPYC).", "r²SCAN+rVV10 potentials and edges of a bulk crystal in our DFT code (12 atoms): 8 s on 16 vCPUs (AMD EPYC).", "HSE06 band edges of a bulk crystal in our DFT code (12 atoms): 18 s on 16 vCPUs (AMD EPYC).", "r²SCAN+rVV10 relaxation of a slab in our DFT code, 3 runs (54 to 174 atoms): 69 to 870 s each on 16 vCPUs (Intel Xeon).", "r²SCAN+rVV10 single point of a slab in our DFT code, 2 runs (120 to 174 atoms): 198 to 576 s each on 60 vCPUs (AMD EPYC).", "r²SCAN+rVV10 single point of a slab in our DFT code (54 atoms): 188 s on 16 vCPUs (Intel Xeon)."]}